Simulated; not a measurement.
{"formula": "Sb2Te3", "space_group": "R-3m", "property": "the gap, split-off energies, and Rashba and valley splittings of an insulator", "method": {"name": "a study of the band edges with spin–orbit coupling, starting from the crystal as relaxed in r²SCAN+rVV10", "program": "dft", "settings": {"functional": "r2SCAN"}, "run_in": "r²SCAN with spin–orbit coupling", "as_run": ["The DFT code calculated the crystal again in r²SCAN with spin–orbit coupling, self-consistently and with no atom moved."], "in_general": "The DFT code finds the band edges self-consistently with spin–orbit coupling, on the ground state's structure. A Rashba or other linear coefficient is half the slope at which the spins' branches part, from where time reversal joins them. In r²SCAN, split-off energies lie typically 5% under the measurements in Carrier and Wei (arXiv:cond-mat/0403409). One giant Rashba splitting matches Sakano's photoemission (arXiv:1205.3005). The gaps are too narrow. The DFT code gives the levels and spins. Our own scripts take their differences and slopes, and take the crystal field out of a split-off energy by Hopfield's model."}, "notes": ["The DFT code calculated the crystal again in r²SCAN with spin–orbit coupling, self-consistently and with no atom moved.", "The crystal has an inversion, which with time reversal keeps every level twofold, so no band's spins are split."], "structure": {"cell": {"a": 4.284, "c": 31}, "sites": [["Sb", "6c", 0, 0, 0.3971], ["Te", "3a", 0, 0, 0], ["Te", "6c", 0, 0, 0.2148]], "relaxed_in": "r²SCAN+rVV10", "starting_structure": "a measured one from the Crystallography Open Database"}, "values": {"band_gap_with_spin–orbit_coupling_in_r²SCAN_in_eV": 0.09, "split-off_energy_of_the_valence_edge_in_r²SCAN_in_eV": null, "spin_splitting_at_the_valence_edge_in_r²SCAN_in_meV": 0, "linear_coefficient_of_the_valence_edge's_spin_splitting_in_r²SCAN_in_eV_Å": 0, "share_of_Rashba's_pattern_in_the_valence_edge's_spins_in_r²SCAN_in_%": 0, "share_of_the_valence_edge's_spins_on_one_axis_in_r²SCAN_in_%": null, "overall_share_of_the_valence_edge's_spins_on_one_axis_in_r²SCAN_in_%": null, "split-off_energy_of_the_conduction_edge_in_r²SCAN_in_eV": null, "spin_splitting_at_the_conduction_edge_in_r²SCAN_in_meV": 0, "linear_coefficient_of_the_conduction_edge's_spin_splitting_in_r²SCAN_in_eV_Å": 0, "share_of_Rashba's_pattern_in_the_conduction_edge's_spins_in_r²SCAN_in_%": 0, "share_of_the_conduction_edge's_spins_on_one_axis_in_r²SCAN_in_%": null, "overall_share_of_the_conduction_edge's_spins_on_one_axis_in_r²SCAN_in_%": null, "valley_splitting_of_the_valence_edge_in_r²SCAN_in_meV": 0}, "notes_on_the_results": {"notes": ["Band gap with the coupling: 0.09 eV, indirect, from a point near k = (0, 0, 0.05) to a point near k = (0, 0, 0.37), against 0.31 eV without it. At the conduction edge's k-point the direct gap is only 23 meV wider. Here k is in the reciprocal axes of the conventional cell.", "Without the coupling, the conduction edge at Γ has three levels within 99 meV. With it, the second pair of levels there lies 462 meV higher than the first, and the third 594 meV higher. The closest fit to one threefold level has a split-off energy of 522 meV. That doesn't count as a value, since the coupling may have carried them past the other edge.", "Without the coupling, the valence edge isn't a threefold level that lies clear of the other bands, so it gets no split-off energy."]}, "run_times": {"this_calculation": ["r²SCAN single point, 2 runs (5 atoms): 2 s (64 k-points) and 6 s (338 k-points) on 4 vCPUs (Intel Xeon).", "r²SCAN single point with band energies, 4 runs (5 atoms, 169 k-points): from 6 s (bands at 22 k-points) to 12 s (bands at 88 k-points) on 4 vCPUs (Intel Xeon), summing to 31 s.", "r²SCAN+SOC single point with band energies (5 atoms, 100 k-points, with a search for the band edges over many further k-points): 60 s on 16 vCPUs (Intel Xeon).", "Together these used 19 vCPU-minutes."]}}